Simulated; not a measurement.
{"title": "H* + H* → H₂(g), at neighbouring atoms of two dimers in one row (Ge–H and Ge–H) on H-covered Ge₀.₈₇₅Sn₀.₁₂₅(001)-2×1, strained to the lattice of Ge (−1.9%)", "sort": "recombinative desorption", "process": "epitaxy on Ge₀.₈₇₅Sn₀.₁₂₅ from the vapour, or its doping, pretreatment or contamination", "equation": "H* + H* → H₂(g)", "surface": "H-covered Ge₀.₈₇₅Sn₀.₁₂₅(001)-2×1, strained to the lattice of Ge (−1.9%): rows of dimers, eight to a cell. Each dangling bond bears H. The site is neighbouring atoms of two dimers in one row (Ge and Ge), which each bear H. In the equation, * marks a group on the surface.", "series": [{"series": "recombinative desorption, as the crystal changes (reaction: H* + H* → H₂(g); face: (001)-2×1; cover of the other sites: H; strain: that of growth on Ge; at neighbouring atoms of two dimers in one row (Ge–H and Ge–H))", "what_changes": "the crystal", "here": "Ge₀.₈₇₅Sn₀.₁₂₅"}, {"series": "recombinative desorption, as the site changes (reaction: H* + H* → H₂(g); crystal: Ge₀.₈₇₅Sn₀.₁₂₅; face: (001)-2×1; cover of the other sites: H; strain: that of growth on Ge)", "what_changes": "the site", "here": "at neighbouring atoms of two dimers in one row (Ge–H and Ge–H)"}, {"series": "recombinative desorption, as the cover of the other sites changes (reaction: H* + H* → H₂(g); crystal: Ge₀.₈₇₅Sn₀.₁₂₅; face: (001)-2×1; strain: that of growth on Ge; at neighbouring atoms of two dimers in one row (Ge–H and Ge–H))", "what_changes": "the cover of the other sites", "here": "H"}, {"series": "recombinative desorption, as the reaction changes (crystal: Ge₀.₈₇₅Sn₀.₁₂₅; face: (001)-2×1; cover of the other sites: H; site: neighbouring atoms of two dimers in one row; strain: that of growth on Ge)", "what_changes": "the reaction", "here": "H* + H* → H₂(g), at neighbouring atoms of two dimers in one row (Ge–H and Ge–H)"}], "method": {"slab": "The slab has 7 atomic layers, and was built, before its strain, at the weighted mean of the r²SCAN+rVV10 lattice constants of Ge and Sn. Its atoms are in one fixed random arrangement, apart from the site's, and other arrangements would give other values. Its lowest two layers are held, as is the underside's ending of H. The top's reconstruction and cover were chosen, and weren't tested against others. For this record DFT relaxed all but the 64 held atoms of the slab's 160 (Sn₁₄Ge₉₈H₄₈), in a periodic cell of 16.00 by 16.00 Å at 90° (2.56 nm²) that is 25 Å high.", "dft": "Plane-wave PAW DFT in our DFT code, with a cutoff of 510 eV (around which the plane waves fade out), the single k-point (0.25, 0.25), Gaussian smearing of 0.02 eV and a dipole correction. Each gas is one molecule in a box, at the same cutoff. Structures were converged on r²SCAN+rVV10's own forces, to 0.03 eV/Å unless a doubt says otherwise, by our optimiser, in which a learned potential only chooses the next point. Each energy is then a single point with a search for lower electronic states, magnetic ones included. The values in HSE06-D3(BJ), rev-vdW-DF2 and RPBE are such single points on r²SCAN+rVV10's structures, and not those methods' own minima or saddles. RPBE has no dispersion term, so can put a state that dispersion binds, as it does a large adsorbed molecule, far too high.", "search": "Paths were searched with the potential PET-MAD (PET-MAD-S 1.6, learned from r²SCAN without spin), with D3(BJ) added. From 1 choice of reacting atoms it relaxed 95 poses with the bonds half made, tried to climb from 1 of them to saddles, and drove the bonds from 10 other starts, and found 11 paths, repeats included. One of the lowest paths was then tried in DFT. Each saddle has a negative curvature in DFT, and was followed down on both sides. A lower path, or another reaction altogether, may exist.", "zero_point_terms": "They are harmonic, from the vibrations of 11 atoms at and around the reacting bonds, with all the others held. Each is for r²SCAN+rVV10's own states, and needn't suit a method whose value is between others."}, "known_errors": ["This sort of step missed our check against measurements. Against 6 measured barriers to the desorption of H₂ from Si, Ge and diamond, and of HCl and HBr from Ge, with zero-point terms added and the lowest of our mechanisms for each, r²SCAN+rVV10 was off by 0.33 eV on average (15% of their mean size), and too high in 4. On the same structures the error was 0.34 eV (15%) in HSE06-D3(BJ), 0.43 eV (19%) in rev-vdW-DF2, 0.49 eV (21%) in RPBE. Of 8 differences over 0.3 eV between those cases, r²SCAN+rVV10 had the right sign in 8, and was off by 0.63 eV (39%) on average. Most of the references rest on desorption peaks with an assumed prefactor, and are uncertain by about 15%. The largest misses, on diamond, are each for one mechanism. ", "In 94 random steps of this kind, a second search with two to four times the tries found a path more than 0.1 eV lower, or one with no barrier, in 6, where barriers averaged 1.0 eV. Six slower ones hadn't ended, and neither search can find a mechanism that wasn't among its routes.", "On our structures, mostly of non-metals, VASP's single points repeated 133 of r²SCAN+rVV10's barriers to 0.008 eV on average (1% of their mean size), and 159 reaction energies to 0.012 eV (1%). A finer k-mesh moved such values by under 0.01 eV on average (under 1%), and by 0.17 eV at most.", "Energies are electronic ones, extrapolated to no smearing, with no zero-point, thermal or entropy terms and no spin–orbit coupling. They hold for this slab and coverage, and the slab's size wasn't varied for this case."], "reacting_bonds": {"site_and_mechanism": "the two groups join and leave", "bonds_to_form": ["H159–H160"], "bonds_to_break": ["Ge11–H159", "Ge15–H160"]}, "outcome": "One saddle was found on the path.", "values": [{"quantity": "barrier", "definition": "The energy of the saddle less that of the surface before the step.", "eV": {"r²SCAN+rVV10": 1.49, "HSE06-D3(BJ)": 1.52, "rev-vdW-DF2": 1.1, "RPBE": 1.13}, "agreement": "The slab's 3 methods with dispersion span 0.42 eV, or 28% of r²SCAN+rVV10's value.", "zero_point_term_to_add_eV": {"r²SCAN+rVV10": -0.05}}, {"quantity": "reverse barrier", "definition": "The energy of the saddle less that of the path's end.", "eV": {"r²SCAN+rVV10": 0.07, "HSE06-D3(BJ)": 0.12, "rev-vdW-DF2": 0.15, "RPBE": 0.23}, "agreement": "The slab's 3 methods with dispersion span 0.08 eV.", "zero_point_term_to_add_eV": {"r²SCAN+rVV10": 0.03}}, {"quantity": "reaction energy", "definition": "The energy of the products apart less that of the surface before the step. It's negative where the step releases energy. The surface after is the lowest of 3 relaxed forms.", "eV": {"r²SCAN+rVV10": 1.5, "HSE06-D3(BJ)": 1.51, "rev-vdW-DF2": 1.01, "RPBE": 0.87}, "agreement": "The slab's 3 methods with dispersion agree on the sign, and span 0.50 eV, or 33% of r²SCAN+rVV10's value. RPBE, without dispersion, has the same sign as r²SCAN+rVV10.", "zero_point_term_to_add_eV": {"r²SCAN+rVV10": -0.14}}, {"quantity": "reaction energy before anything leaves", "definition": "The energy of the path's end less that of the surface before the step.", "eV": {"r²SCAN+rVV10": 1.42, "HSE06-D3(BJ)": 1.4, "rev-vdW-DF2": 0.95, "RPBE": 0.91}, "agreement": "The slab's 3 methods with dispersion agree on the sign, and span 0.47 eV, or 33% of r²SCAN+rVV10's value. RPBE, without dispersion, has the same sign as r²SCAN+rVV10.", "zero_point_term_to_add_eV": {"r²SCAN+rVV10": -0.08}}, {"quantity": "desorption energy of what leaves", "definition": "The energy of the products apart less that of the path's end. It includes the surface's relaxation afterwards, and no barrier to it was searched for.", "eV": {"r²SCAN+rVV10": 0.07, "HSE06-D3(BJ)": 0.11, "rev-vdW-DF2": 0.06, "RPBE": -0.03}, "agreement": "The slab's 3 methods with dispersion agree on the sign, and span 0.05 eV.", "zero_point_term_to_add_eV": {"r²SCAN+rVV10": -0.06}}], "rate_constants": {"about": "log₁₀ of rates in s⁻¹ over one saddle at one site, by harmonic transition-state theory. Each takes its method's energies, and r²SCAN+rVV10's quantum vibrations of the atoms that the zero-point terms cover, with those under 50 cm⁻¹ raised to that. The spread is that of the methods with dispersion. It isn't the whole error, since tunnelling, other paths, anharmonic motion and the other atoms' entropy are left out. None is given where a barrier is too low for the theory, or from a molecule that the method binds by under 3kT. They haven't been checked against measurements, and aren't rates of growth or etching.", "tables": [{"of": "From the surface before the step over the saddle.", "rates": [{"celsius": 300, "log10_per_second": {"r²SCAN+rVV10": 0.4, "HSE06-D3(BJ)": 0.2, "rev-vdW-DF2": 3.9, "RPBE": 3.6}, "spread_in_decades": 3.7}, {"celsius": 400, "log10_per_second": {"r²SCAN+rVV10": 2.4, "HSE06-D3(BJ)": 2.1, "rev-vdW-DF2": 5.3, "RPBE": 5.0}, "spread_in_decades": 3.2}, {"celsius": 500, "log10_per_second": {"r²SCAN+rVV10": 3.8, "HSE06-D3(BJ)": 3.6, "rev-vdW-DF2": 6.4, "RPBE": 6.1}, "spread_in_decades": 2.8}]}]}, "states": {"about": "All of these are r²SCAN+rVV10's, unless a key names another method. An atom's number is its place in the cell, and a bonded neighbour is any atom within about 1.3 times the sum of the covalent radii, which at a saddle can be a mere contact. Energies count from the surface before the step, with any arriving gas far away. An imaginary wavenumber is from DFT's curvature along a direction that the optimiser's model gave, so its size is a lower limit. Stiff vibrations are the harmonic ones above 1300 cm⁻¹, of the atoms around the reacting bonds alone. Bader's charges are left out where their basins were doubtful, and on a slab with covalent bonds between like atoms, where their signs can mislead. Löwdin's are on another scale, and are too positive by the electrons that their orbitals miss, as their mean shows. A slab's gap and edges are those of the whole thin slab at its k-points, surface states and underside included, so they aren't the material's own. Those points omit Γ, so they can overstate even the slab's gap, and serve only to compare states. Where a molecule has no bound empty level, its LUMO is a state of its box. The dipole is the whole cell's, and is positive where its positive end is on top.", "in_order": [{"state": "the surface before the step", "is": "a minimum", "energy_eV": 0.0, "lengths_Å": {"H159–H160": 3.66, "Ge11–H159": 1.54, "Ge15–H160": 1.54}, "stiff_vibrations_per_cm": [1848, 2053, 2057, 2061], "bonded_neighbours_Å": {"Ge11": "H159 1.54, Ge27 2.41, Sn23 2.60, Sn12 2.66", "Ge15": "H160 1.54, Ge27 2.41, Ge31 2.41, Ge16 2.48", "H159": "Ge11 1.54", "H160": "Ge15 1.54"}, "loewdin_charges_e": {"Ge11": -0.03, "Ge15": 0.1, "H159": -0.01, "H160": -0.02, "mean of all atoms": 0.03}, "gap_eV": {"r²SCAN+rVV10": 1.62, "HSE06-D3(BJ)": 2.0}, "band_edges_from_the_vacuum_eV": {"r²SCAN+rVV10": {"highest_filled": -4.94, "lowest_empty": -3.32}, "HSE06-D3(BJ)": {"highest_filled": -5.11, "lowest_empty": -3.11}}, "dipole_e_Å": 0.29}, {"state": "the path's start", "is": "a minimum", "energy_eV": 0.0, "lengths_Å": {"H159–H160": 3.65, "Ge11–H159": 1.54, "Ge15–H160": 1.54}}, {"state": "the saddle", "is": "a saddle", "energy_eV": 1.49, "lengths_Å": {"H159–H160": 0.81, "Ge11–H159": 2.21, "Ge15–H160": 2.14}, "angles_deg": {"Ge11–H159–H160": 137, "Ge15–H160–H159": 127}, "imaginary_wavenumber_per_cm": 65, "stiff_vibrations_per_cm": [1830, 2056, 3084], "bonded_neighbours_Å": {"Ge11": "Ge27 2.43, Sn23 2.68, Sn12 2.72", "Ge15": "Ge27 2.41, Ge31 2.42, Ge16 2.49", "H159": "H160 0.81", "H160": "H159 0.81"}, "loewdin_charges_e": {"Ge11": -0.17, "Ge15": 0.14, "H159": 0.05, "H160": 0.01, "mean of all atoms": 0.03}, "gap_eV": {"r²SCAN+rVV10": 0.92, "HSE06-D3(BJ)": 1.23}, "dipole_e_Å": 0.24}, {"state": "the path's end", "is": "a minimum", "energy_eV": 1.42, "lengths_Å": {"H159–H160": 0.75, "Ge11–H159": 3.16, "Ge15–H160": 2.91}, "stiff_vibrations_per_cm": [1818, 2056, 4313], "bonded_neighbours_Å": {"Ge11": "Ge27 2.47, Sn23 2.68, Sn12 2.75", "Ge15": "Ge27 2.39, Ge31 2.39, Ge16 2.48", "H159": "H160 0.75", "H160": "H159 0.75"}, "loewdin_charges_e": {"Ge11": -0.2, "Ge15": 0.21, "H159": 0.04, "H160": 0.04, "mean of all atoms": 0.03}, "gap_eV": {"r²SCAN+rVV10": 0.87, "HSE06-D3(BJ)": 1.23}, "dipole_e_Å": 0.23}, {"state": "the surface after the step", "is": "a minimum", "stiff_vibrations_per_cm": [1819, 2056], "bonded_neighbours_Å": {"Ge11": "Ge27 2.47, Sn23 2.68, Sn12 2.75", "Ge15": "Ge27 2.39, Ge31 2.39, Ge16 2.48"}, "loewdin_charges_e": {"Ge11": -0.18, "Ge15": 0.2, "mean of all atoms": 0.03}, "gap_eV": {"r²SCAN+rVV10": 0.79, "HSE06-D3(BJ)": 1.15}, "band_edges_from_the_vacuum_eV": {"r²SCAN+rVV10": {"highest_filled": -4.94, "lowest_empty": -4.15}, "HSE06-D3(BJ)": {"highest_filled": -5.09, "lowest_empty": -3.94}}, "dipole_e_Å": 0.2}, {"state": "the leaving gas", "is": "a molecule of H₂", "lengths_Å": {"H159–H160": 0.74}, "stiff_vibrations_per_cm": [4426], "bonded_neighbours_Å": {"H159": "H160 0.74", "H160": "H159 0.74"}, "loewdin_charges_e": {"H159": 0.04, "H160": 0.04, "mean of all atoms": 0.04}, "homo_lumo_gap_eV": {"r²SCAN+rVV10": 10.91, "HSE06-D3(BJ)": 11.49}}]}, "structures": {"about": "Positions in Å of the reacting groups and the atoms that hold them, with the vacuum along +z. The slab is periodic in its plane, so two bonded atoms may be printed a cell apart. The minima and saddles are r²SCAN+rVV10's.", "the path's start": "Ge11 8.73 8.21 15.95; Sn12 11.39 8.10 15.99; Ge15 8.87 12.04 15.70; Ge16 11.35 12.12 15.68; Sn23 8.02 6.08 14.65; Ge27 8.27 10.05 14.46; Ge31 8.18 13.93 14.37; H159 8.09 8.43 17.33; H160 8.30 12.06 17.12", "the saddle": "Ge11 8.58 8.28 16.26; Sn12 11.28 8.10 16.03; Ge15 8.92 11.91 15.46; Ge16 11.40 12.09 15.63; Sn23 8.03 6.17 14.71; Ge27 8.28 9.84 14.41; Ge31 8.15 13.94 14.38; H159 8.36 10.14 17.43; H160 8.44 10.94 17.30", "the path's end": "Ge11 8.50 8.20 16.45; Sn12 11.22 8.07 16.07; Ge15 8.98 11.92 15.25; Ge16 11.43 12.10 15.62; Sn23 8.06 6.21 14.71; Ge27 8.22 9.76 14.56; Ge31 8.16 13.96 14.31; H159 8.32 10.93 18.03; H160 8.42 11.67 18.10"}, "run_times": ["relaxations with the learned potential PET-MAD and D3(BJ) (160 atoms): 56 s on 8 vCPUs (AMD EPYC).", "search for the step's paths with the learned potential PET-MAD and D3(BJ) (160 atoms): 1,328 s on 16 vCPUs (Intel Xeon).", "r²SCAN+rVV10 relaxation in our DFT code, with the learned potential PET-MAD choosing the steps, 7 runs (158 to 160 atoms): 134 to 1,067 s each on 16 vCPUs (AMD EPYC, Intel Xeon).", "r²SCAN+rVV10 single point in our DFT code, with a search for lower electronic states, 9 runs (158 to 160 atoms): 224 to 1,004 s each on 16 vCPUs (AMD EPYC, Intel Xeon).", "r²SCAN+rVV10 search for saddles and their ends in our DFT code, with the learned potential PET-MAD choosing the steps (160 atoms): 6,706 s on 16 vCPUs (Intel Xeon).", "r²SCAN+rVV10 relaxation of a molecule in our DFT code, with the learned potential PET-MAD choosing the steps (2 atoms): 17 s on 8 vCPUs (Intel Xeon).", "r²SCAN+rVV10 single point of a molecule in our DFT code, with a search for lower electronic states (2 atoms): 30 s on 8 vCPUs (Intel Xeon).", "rev-vdW-DF2 single point of a molecule in our DFT code, with a search for lower electronic states (2 atoms): 20 s on 8 vCPUs (Intel Xeon).", "RPBE single point of a molecule in our DFT code, with a search for lower electronic states (2 atoms): 12 s on 8 vCPUs (Intel Xeon).", "HSE06-D3(BJ) single point of a molecule in our DFT code, with a search for lower electronic states (2 atoms): 16 s on 8 vCPUs (Intel Xeon).", "rev-vdW-DF2 single point in our DFT code, with a search for lower electronic states (160 atoms): 260 s on 16 vCPUs (Intel Xeon).", "RPBE single point in our DFT code, with a search for lower electronic states (160 atoms): 1,134 s on 16 vCPUs (Intel Xeon).", "HSE06-D3(BJ) single point in our DFT code, with a search for lower electronic states (160 atoms): 38 s on one H100.", "rev-vdW-DF2 single points on 3 structures in our DFT code, with a search for lower electronic states (160 atoms): 803 s on 16 vCPUs (Intel Xeon 6975P-C).", "RPBE single points on 3 structures in our DFT code, with a search for lower electronic states (160 atoms): 767 s on 16 vCPUs (AMD EPYC).", "HSE06-D3(BJ) single points on 3 structures in our DFT code, with a search for lower electronic states (160 atoms): 135 s on one H100.", "r²SCAN+rVV10 force constants by finite differences in our DFT code, 4 runs (158 to 160 atoms): 1,376 to 2,474 s each on 16 vCPUs (AMD EPYC, Intel Xeon).", "r²SCAN+rVV10 force constants by finite differences in our DFT code (2 atoms): 44 s on 8 vCPUs (Intel Xeon)."]}